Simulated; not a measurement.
{"series": "Atoms on a site of Ga, beside a vacancy on a site of Se, in monolayer GaSe", "what_changes": "what is put in", "about": "These values are gathered from the members' own records, and the series may have further members that aren't given here. A pair of members is compared in the methods that have both. The methods disagree on it if two put it in opposite orders, each by more than any stated margin, and it's otherwise too close to tell if one is within that margin. Signs are counted likewise. A percentage is null where the mean size is within the margin. Agreement between methods doesn't show that they're right.", "quantities": [{"quantity": "the neutral defect's formation energy, with every element from its own phase, in eV", "methods_and_checks": ["Plane-wave DFT, of single defects or pairs in free-standing monolayers, in cells of 72 to 252 sites at Γ, with no spin–orbit coupling. Each charge's lowest shape and spin was searched for, and charged cells are corrected to a lone defect. HSE06, r²SCAN+rVV10 and rev-vdW-DF2 are relaxed on their own lattices. The screened hybrid, whose exact exchange follows the sheet's screening, is a single point on HSE06's structure. X_Y is X on a site of Y, v a vacancy, ad an adatom and i an interstitial. The levels missed their lab check, by about 15% of the gap against 12 that were measured on substrates, and ordered those no better than chance. HSE06's type of doping was right in 24 of 26 cases. No formation energy was checked against a measurement."], "members": [{"member": "v_Ga–v_Se", "HSE06": 4.59, "r²SCAN+rVV10": 4.54, "rev-vdW-DF2": 3.97}, {"member": "Si_Ga–v_Se", "note": "At the charge 0, r²SCAN+rVV10 has another shape or spin than HSE06, and rev-vdW-DF2 starts from that.", "HSE06": 4.24, "r²SCAN+rVV10": 4.07, "rev-vdW-DF2": 3.59}, {"member": "Zn_Ga–v_Se", "HSE06": 3.32, "r²SCAN+rVV10": 3.35, "rev-vdW-DF2": 2.85}, {"member": "Ge_Ga–v_Se", "HSE06": 3.98, "r²SCAN+rVV10": 3.85, "rev-vdW-DF2": 3.24}, {"member": "In_Ga–v_Se", "HSE06": 2.85, "r²SCAN+rVV10": 2.69, "rev-vdW-DF2": 2.39}, {"member": "Sn_Ga–v_Se", "HSE06": 3.42, "r²SCAN+rVV10": 3.24, "rev-vdW-DF2": 2.81}, {"member": "Sb_Ga–v_Se", "HSE06": 3.51, "r²SCAN+rVV10": 3.41, "rev-vdW-DF2": 3.02}, {"member": "Bi_Ga–v_Se", "HSE06": 3.72, "r²SCAN+rVV10": 3.63, "rev-vdW-DF2": 3.18}], "agreement": {"margin": 0.1, "all methods": {"on_each_member's_sign": {"agree": 8, "disagree": 0}, "on_each_pair's_order": {"agree": 24, "disagree": 0, "too_close_to_tell": 4}}, "r²SCAN+rVV10 against HSE06": {"on_each_member's_sign": {"agree": 8, "disagree": 0}, "on_each_pair's_order": {"agree": 25, "disagree": 0, "too_close_to_tell": 3}, "mean_difference": -0.106, "mean_absolute_difference_as_percent_of_the_mean_size": 3.1, "mean_absolute_difference_in_changes_between_members_as_percent_of_their_mean_size": 12.4}, "rev-vdW-DF2 against HSE06": {"on_each_member's_sign": {"agree": 8, "disagree": 0}, "on_each_pair's_order": {"agree": 25, "disagree": 0, "too_close_to_tell": 3}, "mean_difference": -0.572, "mean_absolute_difference_as_percent_of_the_mean_size": 15.5, "mean_absolute_difference_in_changes_between_members_as_percent_of_their_mean_size": 17.8}}}, {"quantity": "the (+1/0) level, in eV above the middle of each method's own gap", "methods_and_checks": ["Plane-wave DFT, of single defects or pairs in free-standing monolayers, in cells of 72 to 252 sites at Γ, with no spin–orbit coupling. Each charge's lowest shape and spin was searched for, and charged cells are corrected to a lone defect. HSE06, r²SCAN+rVV10 and rev-vdW-DF2 are relaxed on their own lattices. The screened hybrid, whose exact exchange follows the sheet's screening, is a single point on HSE06's structure. X_Y is X on a site of Y, v a vacancy, ad an adatom and i an interstitial. The levels missed their lab check, by about 15% of the gap against 12 that were measured on substrates, and ordered those no better than chance. HSE06's type of doping was right in 24 of 26 cases. No formation energy was checked against a measurement."], "members": [{"member": "v_Ga–v_Se", "note": "HSE06's gap is 2.85 eV.", "HSE06": -0.23, "screened hybrid": -0.31, "r²SCAN+rVV10": -0.51, "rev-vdW-DF2": -0.27}, {"member": "Si_Ga–v_Se", "note": "HSE06's gap is 2.85 eV. At the charge 0, r²SCAN+rVV10 has another shape or spin than HSE06, and rev-vdW-DF2 starts from that.", "HSE06": -0.18, "screened hybrid": -0.26, "r²SCAN+rVV10": -0.4, "rev-vdW-DF2": -0.12}, {"member": "Zn_Ga–v_Se", "note": "HSE06's gap is 2.85 eV.", "HSE06": -0.45, "screened hybrid": -0.52, "r²SCAN+rVV10": -0.73, "rev-vdW-DF2": -0.46}, {"member": "Ge_Ga–v_Se", "note": "HSE06's gap is 2.85 eV.", "HSE06": -0.18, "screened hybrid": -0.24, "r²SCAN+rVV10": -0.39, "rev-vdW-DF2": -0.17}, {"member": "In_Ga–v_Se", "note": "HSE06's gap is 2.85 eV.", "HSE06": -1.13, "screened hybrid": -1.14, "r²SCAN+rVV10": -1.29, "rev-vdW-DF2": -0.98}, {"member": "Sn_Ga–v_Se", "note": "HSE06's gap is 2.85 eV.", "HSE06": -0.29, "screened hybrid": -0.38, "r²SCAN+rVV10": -0.49, "rev-vdW-DF2": -0.19}, {"member": "Sb_Ga–v_Se", "note": "HSE06's gap is 2.85 eV.", "HSE06": -0.87, "screened hybrid": -0.89, "r²SCAN+rVV10": -0.96, "rev-vdW-DF2": -0.7}, {"member": "Bi_Ga–v_Se", "note": "HSE06's gap is 2.85 eV.", "HSE06": -0.73, "screened hybrid": -0.75, "r²SCAN+rVV10": -0.85, "rev-vdW-DF2": -0.58}], "agreement": {"margin": 0.1, "all methods": {"on_each_member's_sign": {"agree": 8, "disagree": 0}, "on_each_pair's_order": {"agree": 22, "disagree": 0, "too_close_to_tell": 6}}, "screened hybrid against HSE06": {"on_each_member's_sign": {"agree": 8, "disagree": 0}, "on_each_pair's_order": {"agree": 24, "disagree": 0, "too_close_to_tell": 4}, "mean_difference": -0.0538, "mean_absolute_difference_as_percent_of_the_mean_size": 10.6, "mean_absolute_difference_in_changes_between_members_as_percent_of_their_mean_size": 8.9}, "r²SCAN+rVV10 against HSE06": {"on_each_member's_sign": {"agree": 8, "disagree": 0}, "on_each_pair's_order": {"agree": 22, "disagree": 0, "too_close_to_tell": 6}, "mean_difference": -0.195, "mean_absolute_difference_as_percent_of_the_mean_size": 38.4, "mean_absolute_difference_in_changes_between_members_as_percent_of_their_mean_size": 19.7}, "rev-vdW-DF2 against HSE06": {"on_each_member's_sign": {"agree": 8, "disagree": 0}, "on_each_pair's_order": {"agree": 22, "disagree": 0, "too_close_to_tell": 6}, "mean_difference": 0.0737, "mean_absolute_difference_as_percent_of_the_mean_size": 17.0, "mean_absolute_difference_in_changes_between_members_as_percent_of_their_mean_size": 23.2}}}, {"quantity": "the (0/-1) level, in eV above the middle of each method's own gap", "methods_and_checks": ["Plane-wave DFT, of single defects or pairs in free-standing monolayers, in cells of 72 to 252 sites at Γ, with no spin–orbit coupling. Each charge's lowest shape and spin was searched for, and charged cells are corrected to a lone defect. HSE06, r²SCAN+rVV10 and rev-vdW-DF2 are relaxed on their own lattices. The screened hybrid, whose exact exchange follows the sheet's screening, is a single point on HSE06's structure. X_Y is X on a site of Y, v a vacancy, ad an adatom and i an interstitial. The levels missed their lab check, by about 15% of the gap against 12 that were measured on substrates, and ordered those no better than chance. HSE06's type of doping was right in 24 of 26 cases. No formation energy was checked against a measurement."], "members": [{"member": "v_Ga–v_Se", "note": "HSE06's gap is 2.85 eV.", "HSE06": -0.16, "screened hybrid": -0.15, "r²SCAN+rVV10": -0.3, "rev-vdW-DF2": -0.09}, {"member": "Si_Ga–v_Se", "note": "HSE06's gap is 2.85 eV. At the charge 0, r²SCAN+rVV10 has another shape or spin than HSE06, and rev-vdW-DF2 starts from that.", "HSE06": 0.17, "screened hybrid": 0.14, "r²SCAN+rVV10": 0.09, "rev-vdW-DF2": 0.31}, {"member": "Zn_Ga–v_Se", "note": "HSE06's gap is 2.85 eV.", "HSE06": -0.17, "screened hybrid": -0.16, "r²SCAN+rVV10": -0.31, "rev-vdW-DF2": -0.07}, {"member": "Ge_Ga–v_Se", "note": "HSE06's gap is 2.85 eV.", "HSE06": 0.2, "screened hybrid": 0.16, "r²SCAN+rVV10": 0.1, "rev-vdW-DF2": 0.41}, {"member": "In_Ga–v_Se", "note": "HSE06's gap is 2.85 eV.", "HSE06": 0.76, "screened hybrid": 0.67, "r²SCAN+rVV10": 0.62, "rev-vdW-DF2": 0.81}, {"member": "Sn_Ga–v_Se", "note": "HSE06's gap is 2.85 eV.", "HSE06": 0.35, "screened hybrid": 0.33, "r²SCAN+rVV10": 0.27, "rev-vdW-DF2": 0.45}, {"member": "Sb_Ga–v_Se", "note": "HSE06's gap is 2.85 eV.", "HSE06": 0.27, "screened hybrid": 0.17, "r²SCAN+rVV10": 0.15, "rev-vdW-DF2": 0.39}, {"member": "Bi_Ga–v_Se", "note": "HSE06's gap is 2.85 eV.", "HSE06": 0.22, "screened hybrid": 0.13, "r²SCAN+rVV10": 0.11, "rev-vdW-DF2": 0.34}], "agreement": {"margin": 0.1, "all methods": {"on_each_member's_sign": {"agree": 4, "disagree": 0, "too_close_to_tell": 4}, "on_each_pair's_order": {"agree": 19, "disagree": 0, "too_close_to_tell": 9}}, "screened hybrid against HSE06": {"on_each_member's_sign": {"agree": 8, "disagree": 0}, "on_each_pair's_order": {"agree": 20, "disagree": 0, "too_close_to_tell": 8}, "mean_difference": -0.0437, "mean_absolute_difference_as_percent_of_the_mean_size": 17.0, "mean_absolute_difference_in_changes_between_members_as_percent_of_their_mean_size": 15.9}, "r²SCAN+rVV10 against HSE06": {"on_each_member's_sign": {"agree": 6, "disagree": 0, "too_close_to_tell": 2}, "on_each_pair's_order": {"agree": 20, "disagree": 0, "too_close_to_tell": 8}, "mean_difference": -0.114, "mean_absolute_difference_as_percent_of_the_mean_size": 39.6, "mean_absolute_difference_in_changes_between_members_as_percent_of_their_mean_size": 9.1}, "rev-vdW-DF2 against HSE06": {"on_each_member's_sign": {"agree": 6, "disagree": 0, "too_close_to_tell": 2}, "on_each_pair's_order": {"agree": 19, "disagree": 0, "too_close_to_tell": 9}, "mean_difference": 0.114, "mean_absolute_difference_as_percent_of_the_mean_size": 39.6, "mean_absolute_difference_in_changes_between_members_as_percent_of_their_mean_size": 16.5}}}]}